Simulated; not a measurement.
{"property": "core-level binding energies and their shifts (XPS)", "surface": "bare rutile SnO₂(110)", "species": "HCOOH (formic acid), after a reaction on the surface. It is split into CHO2 (bonded to the surface's Sn) and H (bonded to the surface's O). Within the adsorbate 1 O–H bond opened.", "structure_from": "r²SCAN+rVV10 in our DFT code relaxed it, after a search with a learned potential. That search was for the whole adsorbate and met this product on the way, so other products may lie lower, and the barrier to it wasn't calculated. In that functional it lies at -3.09 eV from the clean slab and the free adsorbate.", "series": ["Core levels of the products of the adsorption of HCOOH on bare oxides, changing the oxide", "Core levels of the products of the adsorption of HCOOH on the bare (110) faces of rutile oxides, changing the metal", "Core levels of the products of the adsorption of HCOOH on rutile SnO₂(110), changing how the surface is ended"], "slab": "The slab was cut from the bulk crystal, with 4 trilayers, of which the lowest 2 are held. Its back is bare and relaxed. Here its cell has 98 O, 48 Sn, C and 2 H in all, on 1.29 nm², which makes 0.78 of the added species per nm². Binding on this face changes with the number of layers. On the bare slab, split water is bound about 0.1 eV (6%) more weakly than with five or six.", "definition": "A binding energy is the energy that takes one electron out of that atom's core shell, with the other electrons relaxed and the nuclei held, as in the main line of an X-ray photoelectron spectrum (XPS). It counts from the clean face's vacuum level, with the substrate's own lines held where they are on the clean face, as spectra are aligned in practice. A measured spectrum counts from the sample's Fermi level, and so lies several eV lower, so it's the distances between the lines here, the substrate's included, that compare with one. A shift is this line less the other, so that a positive one is a higher binding energy. Its initial-state part is the change in the depth of the shell's Kohn–Sham level without a hole, and its final-state part is the rest, which is negative where the hole is better screened. Satellites, multiplets and vibrations are left out.", "method": "Plane-wave PAW DFT in VASP 6.6.1, in r²SCAN, HSE06 and PBEsol, all on that one structure, with a cutoff of 450 eV, real-space projectors, Gaussian smearing of 0.05 eV, the Γ point, and the Coulomb kernel cut off across the vacuum. The PAW files are O, Sn_d, C and H. Each energy is the difference of two self-consistent total energies, with and without the hole (ΔSCF). The hole is spherical and has no spin, and the rest of the core is frozen. The runs have no spin. The electron leaves the slab. Our own classical correction turns the thin slab, with a hole in every cell, into a thick solid with one hole. It treats the hole as a charge in a layered dielectric (after Komsa and Pasquarello, Phys. Rev. Lett. 110, 095505, 2013), whose permittivity is the slab's own answer to a field in r²SCAN. With a hole the bands' fillings are held, with few or no empty bands, so VASP's warnings of too few bands and of their order are expected. The energy is minimised until a step gains under 3 meV, or for at most 16 steps (twice, if those still gain over 30), in PBEsol from the ground state's orbitals, and then in each other functional from the last one's. That aims at the state which grows out of the ground state, though where the hole pulls an empty level down, electrons can drift into it. Charges are Bader's, from critic2, and count the hole's own. They're only a rough guide to a shift, since a hole makes its atom's basin swell, and the border between two atoms of one element moves easily. So a species' gain of Bader electrons overstates what the hole draws from the slab, most of all where its atom is bonded to the surface. A bond here is a distance within about 0.4 Å of the sum of two covalent radii.", "scale": "The calculation gives only differences, so each functional is made to match one measured line of each element, which no shift depends on: O 1s at 539.9 eV in H2O gas (as given by Ozaki et al., 2016); C 1s at 290.84 eV in CH4 gas (as given by Wang and Chong, 2025); Sn 3d5/2 at 484.9 eV from the Fermi level in white tin (as given by the X-Ray Data Booklet), with HSE06 made to match r²SCAN on SnMe4 gas instead. ", "known_errors": "Our lab check was on OH, water and small molecules on oxides, half of them on TiO₂. r²SCAN missed 14 measured shifts between two lines of one element in one sample by 0.30 eV on average, or 11% of their mean size (HSE06 by 0.31 eV and PBEsol by 0.29 eV), and by 1.1 at most, and had the right sign in 14 of the 14 of 0.2 eV or more. It missed 4 distances between lines of unlike elements by 0.34 eV on average, or 0.16% (HSE06 by 0.26 eV and PBEsol by 0.53 eV), and by 0.5 at most. That met our own marks. It had no case like this one, with such a species on this sort of substrate, so these values' errors may be larger. The scale of Sn is set in a metallic crystal, and carries over to other materials less well. On such scales r²SCAN's binding energies of gases were off from measurements by -0.1 to +0.1 eV for Sn, -1.2 to -0.3 eV for Ti, -1.1 to -0.3 eV for Cr, +0.3 to +0.4 eV for Fe and +0.2 to +0.9 eV for Co (at most 0.3%), and no other element was tested. A distance between such a line and another element's has that error too, and shifts between like compounds should be surer. On the molecules by which we chose the PAW files, r²SCAN's shifts differed on average from those of all-electron PySCF, whose whole core relaxes, by 0.03 eV for O (2%; 8 molecules; 0.05 eV in the final-state part alone), 0.05 eV for C (1%; 10 molecules; 0.03 eV in the final-state part alone) and 0.03 eV for Sn (1%; 5 molecules; 0.17 eV in the final-state part alone). In tests on a few insulators and semiconductors, a line moved by 0.03 eV on average and 0.16 at most with the holes twice as far apart, at the same coverage (21 holes, in PBEsol); by 0.03 eV on average and 0.10 at most with a thicker slab (9 holes, in PBEsol); by 0.01 eV on average and 0.08 at most with a finer k-mesh (15 holes, in PBEsol); by 0.03 eV on average and 0.13 at most with a cutoff of 600 eV and exact projectors (9 holes, in r²SCAN). Between our thin slabs of one compound, the distance of the substrate's own lines from each other varies by up to about 0.4 eV (0.7 in SrTiO₃). No shift of a surface species from a free molecule was checked against measurements, and such a one also has the error of the face's vacuum level. The lines are for this coverage, and include the field of the species in the other cells. In three PBEsol tests outside metals, a quarter of the coverage moved a line by 0.14 to 0.37 eV, or 14 to 27% of the species' change to the vacuum level. A line also depends on its structure: bonds 0.02 Å shorter moved one molecule's Hf 4f by 0.22 eV.", "substrate": {"about": "Its own lines are of a hole on one atom near the clean slab's middle, which is only 6 Å under its outermost atoms, moved by their initial-state shifts to the mean of that element's atoms there.", "binding_energy_eV": {"Sn 3d5/2": {"r²SCAN": 492.99, "HSE06": 493.2, "PBEsol": 492.61}, "O 1s": {"r²SCAN": 536.94, "HSE06": 537.0, "PBEsol": 536.83}}, "standard_deviation_of_those_atoms'_levels_in_r²SCAN_eV": {"Sn": 0.11, "O": 0.06}, "electronic_permittivity_in_the_slab's_middle_in_r²SCAN": 4.1, "change_of_the_vacuum_level_from_the_clean_face's_in_r²SCAN_eV": -0.7}, "lines": [{"line": "O 1s", "atom": "O1", "which_is": "O in CHO2, bonded to C, and to Sn of the surface", "atoms_like_it_with_itself": 2, "bond_lengths_ang": {"C": [1.26], "surface Sn": [2.14]}, "height_over_the_clean_face's_outermost_heavy_atom_ang": 0.6, "binding_energy_eV": {"r²SCAN": 538.9, "HSE06": 538.93, "PBEsol": 538.77}, "shifts": [{"from": "the substrate's own line", "eV": {"r²SCAN": 1.97, "HSE06": 1.92, "PBEsol": 1.94}, "initial-state_part_in_r²SCAN_eV": 0.82, "final-state_part_in_r²SCAN_eV": 1.15}, {"from": "free HCOOH's O bonded to C", "eV": {"r²SCAN": 0.02, "HSE06": 0.05, "PBEsol": -0.2}, "initial-state_part_in_r²SCAN_eV": 2.15, "final-state_part_in_r²SCAN_eV": -2.13}], "in_r²SCAN": {"bader_charge_without_and_with_the_hole_e": [-1.21, -0.71], "species'_gain_of_bader_electrons_with_the_hole": 0.25, "correction_for_the_hole's_images_already_included_eV": 2.99}}, {"line": "C 1s", "atom": "C2", "which_is": "C in CHO2, bonded to H and 2 O", "atoms_like_it_with_itself": 1, "bond_lengths_ang": {"H": [1.1], "O": [1.26, 1.27]}, "height_over_the_clean_face's_outermost_heavy_atom_ang": 1.2, "doubt": "Its energy was slow to settle, probably as electrons drifted into a level that the hole pulls down. So every functional's value may include some or all of that transfer, and a measured line may be split, or lie higher. ", "binding_energy_eV": {"r²SCAN": 295.3, "HSE06": 295.69, "PBEsol": 294.92}, "shifts": [{"from": "free HCOOH's C bonded to H and 2 O", "eV": {"r²SCAN": -0.43, "HSE06": -0.23, "PBEsol": -0.67}, "initial-state_part_in_r²SCAN_eV": 1.76, "final-state_part_in_r²SCAN_eV": -2.19}], "in_r²SCAN": {"bader_charge_without_and_with_the_hole_e": [1.65, 0.52], "species'_gain_of_bader_electrons_with_the_hole": 0.35, "correction_for_the_hole's_images_already_included_eV": 3.01}}, {"line": "Sn 3d5/2", "atom": "Sn3", "which_is": "surface Sn bonded to 5 O, and to O of the species", "atoms_like_it_with_itself": 2, "bond_lengths_ang": {"O": [2.05, 2.05, 2.07, 2.07, 2.07], "species O": [2.14]}, "height_over_the_clean_face's_outermost_heavy_atom_ang": -1.5, "binding_energy_eV": {"r²SCAN": 493.37, "HSE06": 493.58, "PBEsol": 492.97}, "shifts": [{"from": "the substrate's own line", "eV": {"r²SCAN": 0.37, "HSE06": 0.38, "PBEsol": 0.37}, "initial-state_part_in_r²SCAN_eV": 0.2, "final-state_part_in_r²SCAN_eV": 0.17}], "in_r²SCAN": {"bader_charge_without_and_with_the_hole_e": [2.57, 2.87], "correction_for_the_hole's_images_already_included_eV": 2.76}}, {"line": "O 1s", "atom": "O4", "which_is": "surface O bonded to H and 2 Sn", "atoms_like_it_with_itself": 1, "bond_lengths_ang": {"H": [0.96], "Sn": [2.12, 2.13]}, "height_over_the_clean_face's_outermost_heavy_atom_ang": 0.0, "binding_energy_eV": {"r²SCAN": 538.74, "HSE06": 538.78, "PBEsol": 538.56}, "shifts": [{"from": "the substrate's own line", "eV": {"r²SCAN": 1.8, "HSE06": 1.78, "PBEsol": 1.73}, "initial-state_part_in_r²SCAN_eV": 0.72, "final-state_part_in_r²SCAN_eV": 1.08}], "in_r²SCAN": {"bader_charge_without_and_with_the_hole_e": [-1.28, -0.84], "correction_for_the_hole's_images_already_included_eV": 2.88}}], "agreement_of_the_functionals": {"shifts_whose_sign_they_agree_on": 4, "shifts_whose_sign_they_disagree_on": 0, "other_shifts_within_0.1_eV_of_zero_in_one_or_more": 1, "their_mean_span": "0.16 eV, or 18% of the shifts' mean size"}, "clean_face's_top_atoms'_binding_energies_in_r²SCAN_eV": ["O bonded to 2 Sn, 0.0 Å deep: 535.38", "Sn bonded to 6 O, 1.2 Å deep: 492.40", "O bonded to 3 Sn, 1.3 Å deep: 537.41", "Sn bonded to 5 O, 1.6 Å deep: 493.82", "O bonded to 3 Sn, 2.6 Å deep: 536.42"], "structure": {"about": "In Å, with z along the outward normal. The atoms with lines are numbered, and the rest of the species and the slab's nearest atoms follow.", "cell_ang": [[11.709, 0.0, 0.0], [4.018, 10.997, 0.0], [0.0, 0.0, 26.0]], "atoms": ["O1 0.00 0.00 0.00", "C2 0.92 0.67 0.53", "Sn3 -0.37 -0.23 -2.09", "O4 0.30 4.35 -0.64", "O 1.82 1.39 0.00", "H 0.95 0.63 1.63", "H 0.63 3.89 0.14", "O -0.42 -0.25 -4.14", "O 1.67 -0.39 -2.20", "O 0.18 1.76 -2.19", "O -2.43 -0.14 -1.94", "O -0.99 -2.20 -1.94", "Sn 1.69 5.30 -1.92", "Sn -1.05 3.37 -1.96", "Sn 2.23 1.57 -2.10", "O 0.29 4.42 -3.21", "O -2.17 5.14 -1.91", "O -3.60 -4.04 -1.91", "O 2.82 3.56 -1.92", "O 4.28 1.51 -1.93", "O -2.26 2.50 -0.67", "O 2.93 6.16 -0.65", "Sn -3.00 -2.07 -2.21", "O 1.55 -2.95 -0.64", "O 4.13 -1.13 -0.65"]}, "run_times": ["the ground state of a slab in VASP, in PBEsol and then r²SCAN and then HSE06, with its answer to a field (149 atoms): 5,974 s on 16 vCPUs (AMD EPYC).", "a core hole of a slab in VASP, in PBEsol and then r²SCAN and then HSE06, 4 runs (149 atoms): 3,005 to 4,308 s each on 16 vCPUs (Intel Xeon)."]}